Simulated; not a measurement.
{"formula": "GeSiS4", "space_group": "I-4", "property": "point defect", "of": {"defect": "Al on Si's site"}, "method": {"name": "DD-RSH-CAM supercell at one k-point, with the atoms held where r²SCAN left them after a search in PBEsol, and corrected for its size", "program": "VASP 6.6.1, with our DFT code for the band gap and the permittivities, and pydefect 0.10.1 for the correction", "known_error": "Four deep acceptors' levels were 0.4 to 1.2 eV deeper than measured."}, "notes": ["Charges from +3 to −1 were calculated, in a supercell of 48 atoms whose images lie 11.2 Å apart. There, at one mean-value k-point, away from Γ, VASP relaxed 18 defect structures with PBEsol, and then, with r²SCAN, the best at each charge that the defect held. A relaxation stops, often at its first step in the second functional, once it is predicted to gain under 4 meV more in the first or 8 meV in the second, and that gain is counted. One that runs out of steps may have up to 50 meV left. The size correction (after Kumagai and Oba) uses a static permittivity of 7.2 to 8.6 by axis.", "The remaining notes are on the crystal's structure and ground state.", "The gap in r²SCAN is typically 20 to 30% too narrow, by our tests."], "caution": "Some of these results are doubtful; see the notes after them.", "values": {"host_band_gap_eV": 4.34, "stable_charges": [1, -1], "further_charges_may_be_stable": true, "transition_levels": [{"charges": "+1/-1", "above_valence_band_eV": 0.97, "below_conduction_band_eV": 3.37}]}, "structure": {"cell": {"a": 5.616, "c": 8.853}, "sites": [["Ge", "2a", 0, 0, 0], ["Si", "2c", 0, 0.5, 0.25], ["S", "8g", 0.223, 0.2591, 0.1288]], "relaxed_in": "r²SCAN", "starting_structure": "a calculated one from the Alexandria database"}, "ground_state": {"method": "r²SCAN", "program": "our DFT code", "energy_above_hull_meV_per_atom": 9, "magnetic_order": "none"}, "notes_on_the_results": {"notes": ["VASP then ran DD-RSH-CAM on six of the defect's structures and on the perfect cell, with the atoms held. Those are the states that were stable in r²SCAN or might become so, and the hybrid hasn't tested any other charge. The valence-band top is the perfect cell's highest level, moved by r²SCAN's step from its k-point to the true top, and the gap of 4.3 eV is DD-RSH-CAM's by our DFT code. DD-RSH-CAM's share of exact exchange falls from 100% at short range to 19% at long range, which is the inverse of the crystal's electronic permittivity, and is half way between at 0.4 Å.", "A charge of +3 or +2 isn't counted, since in r²SCAN the last carrier at +2 lies on the host, and is repelled by the defect.", "As the Fermi level rises through the gap, the defect's charge seems to go from +3 to +2, then +1, then −1. (+3/+2) isn't settled, and came out 0.28 eV above the valence-band top and 4.05 eV below the conduction-band bottom. (+2/+1) isn't settled, and came out 0.32 eV above the valence-band top and 4.02 eV below the conduction-band bottom. (+1/−1) lies 0.97 eV above the valence-band top and 3.37 eV below the conduction-band bottom. It takes more than one electron at once, but there the charge 0 lies 0.02 eV higher, so near that a negative U isn't shown.", "Counting from the valence-band top, the study from r²SCAN's energies, in HSE06's gap of 3.6 eV, has (+2/+1) at 0.15 eV; (+1/0) unsettled at 0.23 eV; (0/−1) at 0.90 eV. That puts (+2/+1) 3.43 eV and (0/−1) 2.68 eV below HSE06's conduction-band bottom. That study's energy at a charge of 0 isn't plain r²SCAN's, whose self-interaction tends to spread a carrier. The trapped hole's energy is taken from its orbital, as calculated in the same structure without that carrier. Not all of that study's levels are settled.", "At a charge of −1, it has 4 S at 2.24 Å, where Si had 4 S at 2.13 Å. At a charge of +1, it has 4 S at 2.17 to 2.42 Å, where Si had 4 S at 2.13 Å, and lies 0.3 Å off the site, and one Ge atom has moved 1.2 Å away from the defect's site. At a charge of +2, with one unpaired electron and 53% of the atoms' spin on one S, it has 4 S at 2.17 to 2.43 Å, where Si had 4 S at 2.13 Å, and lies 0.5 Å off the site, and one S atom has moved 1.3 Å off its site. At a charge of +3, it has 4 S at 2.18 to 2.55 Å, where Si had 4 S at 2.13 Å, and lies 0.7 Å off the site, and one S atom has moved 1.6 Å off its site.", "At a charge of +2, DD-RSH-CAM leaves a force of 0.9 eV/Å, net of any in the perfect cell, on an atom, so that state might gain up to some tenths of an eV by relaxing. With self-interaction taken out, the study in r²SCAN traps a hole 0.90 eV from the valence-band top, at a charge of 0. Methods can differ by half an eV or more on such a carrier, even on one structure.", "That near the valence-band top, and at so high a charge, (+3/+2) may not lie in the gap at all, given the error of the correction for the cell's size.", "This Al has no valence electron left to give once the defect's charge is −1, so at +1 and +3 the further holes are on the host's atoms, some of which may have formed a new bond. Only the nearest neighbours are listed, so longer bonds may be left out."]}, "run_times": {"this_property": ["Our DFT code, r²SCAN DFPT permittivity and Born charges with their ground state (6 atoms, 4×4×4 k-mesh, further k-points of its own for the field's response): 15 s on 4 vCPUs (AMD EPYC).", "Our DFT code, RPA@r²SCAN dielectric matrix at one q-point with its ground state (6 atoms, 4 k-points, 1,253 empty bands, 150 eV screening cutoff): 12 s on 16 vCPUs (AMD EPYC).", "Our DFT code, DD-RSH-CAM single point (6 atoms, 4×4×4 k-mesh): 25 s on 16 vCPUs (Intel Xeon).", "Our DFT code, DD-RSH-CAM's screened stand-in single point with band energies (6 atoms, 4×4×4 k-mesh, bands at 2 k-points): 14 s on 16 vCPUs (AMD EPYC).", "Our DFT code, r²SCAN single point (6 atoms, 4×4×4 k-mesh): 13 s on 4 vCPUs (AMD EPYC 7571).", "Our DFT code, HSE06 single point with band energies (6 atoms, 4×4×4 k-mesh, bands at 2 k-points): 17 s on 16 vCPUs (AMD EPYC).", "Our DFT code, r²SCAN single point with band energies (6 atoms, 5×5×5 k-mesh, bands at 4 k-points): 7 s on 4 vCPUs (AMD EPYC).", "Our DFT code, r²SCAN DFPT Γ-point phonons, permittivity and Born charges with their ground state (6 atoms, 4×4×4 k-mesh, further k-points of its own for the field's response): 29 s on 4 vCPUs (Intel Xeon Platinum 8488C).", "pydefect, finite-size charge corrections, 27 runs: 2 to 3 s each on 4 vCPUs, summing to 60 s.", "Its runs, timed or not, include those on the perfect crystal, and the semilocal search for the defect's structures."]}}